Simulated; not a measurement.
{"formula": "RbCaF3", "space_group": "Pm-3m", "property": "the elastic constants, and the bulk, shear and Young's moduli", "method": {"name": "small strains, starting from the crystal as relaxed in BLYP", "program": "our DFT code", "run_in": "BLYP", "as_run": ["Our DFT code strained the relaxed crystal, in BLYP."], "in_general": "The cell is strained slightly along each independent direction, its atoms are relaxed, and the elastic constants are read from the stresses, in the ground state's own method and magnetic order. The moduli are Hill's means for a dense polycrystal at 0 K. They say how a perfect crystal gives at first, and nothing of when it yields or breaks. Our DFT code, VASP or ABINIT gives the forces and stresses, and our own scripts fit the constants to them. Outside our DFT code they also relax the atoms, and they correct VASP's stress for its cutoff."}, "notes": ["Our DFT code strained the relaxed crystal, in BLYP."], "structure": {"cell": {"a": 4.549}, "sites": [["Rb", "1a", 0, 0, 0], ["Ca", "1b", 0.5, 0.5, 0.5], ["F", "3c", 0, 0.5, 0.5]], "relaxed_in": "BLYP", "starting_structure": "a measured one from the Crystallography Open Database"}, "values": {"bulk_modulus_in_GPa": 46, "shear_modulus_in_GPa": 25, "Young's_modulus_in_GPa": 64}, "notes_on_the_results": {"notes": ["Elastic constants in GPa (atoms relaxed under strains of about 1%): C₁₁ = 95.3, C₁₂ = 20.7, C₄₄ = 19.7.", "A polycrystal, by Hill's mean: bulk modulus 45.6 GPa, shear modulus 25.5 GPa, Young's modulus 64.5 GPa, Poisson's ratio 0.26."]}, "run_times": {"this_calculation": ["Our DFT code, BLYP relaxation in a fixed cell for the elastic constants, 2 runs (5 atoms, 256 k-points, 1 step): 6 s each on 4 vCPUs (Intel Xeon)."]}}